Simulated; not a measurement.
{"formula": "LiGaO2", "space_group": "Pna2_1", "property": "relaxed structure and ground state", "method": {"name": "r²SCAN", "program": "ABINIT 10.8.3", "in_general": "The crystal is relaxed with density functional theory in ABINIT, a plane-wave PAW code, using r²SCAN, a meta-GGA functional, with spin. DFT starts from a learned potential's guess (PET-MAD or PET-OMat) where that lies near the starting structure, and from the starting structure too where the guess goes far. A few collinear magnetic orders are tried wherever a moment survives, and the relaxation keeps the starting symmetry unless such an order lowers it. All this is at 0 K, for perfectly ordered crystals, without zero-point energy, spin–orbit coupling, a Hubbard U or long-range dispersion forces. ABINIT's PAW files are the JTH set, which was made with PBE.", "caveats": ["With this program's PAW files, the formation energies of some oxides, nitrides and fluorides lay 0.04 to 0.07 eV per atom from another program's in tests."]}, "structure": {"cell": {"a": 5.399, "b": 6.357, "c": 5.013}, "sites": [["Li", "4a", 0.0822, 0.1243, 0], ["Ga", "4a", 0.0828, 0.6261, -0.0043], ["O", "4a", 0.0696, 0.6131, 0.6262], ["O", "4a", 0.0913, 0.1378, 0.6051]], "relaxed_in": "r²SCAN", "starting_structure": "a measured one from the Crystallography Open Database", "before_relaxation": {"space_group": "Pna2_1", "cell": {"a": 5.395, "b": 6.367, "c": 5.005}, "sites": [["Li", "4a", 0.082, 0.128, 0], ["Ga", "4a", 0.0823, 0.6263, 0.01], ["O", "4a", 0.0682, 0.6117, 0.6405], ["O", "4a", 0.0931, 0.1376, 0.6163]]}}, "values": {"volume_Å3_per_atom": 10.75, "density_g_per_cm3": 4.19, "formation_energy_eV_per_atom": -2.206, "band_gap_eV": 3.97, "least_direct_gap_eV": 3.97, "magnetic_order": "none"}, "measured": ["Measured at an unlisted temperature: a = 5.395 Å, b = 6.367 Å and c = 5.005 Å (Inorganic Materials (USSR) 37, 281, 2001; COD 1526802). The relaxed volume is 0.1% larger. In the measured cell, the relaxed fractional coordinates put every atom within 0.06 Å of its measured place."], "notes_on_the_results": {"notes": ["Relaxed LiGaO₂: space group Pna2_1, 16 atoms in the primitive cell, 10.75 Å³ per atom, 4.19 g/cm³", "Neighbours: Li has 4 O (1 at 1.96 and 3 at 1.98 Å) [LiO₄ tetrahedron, angles 107 to 116°]. Ga has 4 O (1 at 1.84, 2 at 1.85 and 1 at 1.86 Å) [GaO₄ tetrahedron]. O1 has 2 Ga at 1.85 and 1.86 Å and 2 Li at 1.96 and 1.98 Å. O2 has 2 Ga at 1.84 and 1.85 Å and 2 Li at 1.98 Å. The shortest Li–Ga distance is 3.07 Å, Li–Li 3.09 Å and Ga–Ga 3.11 Å.", "Formation energy: −2.206 eV per atom, from bcc Li (space group Im-3m), α-Ga (space group Cmce) and O₂ molecules.", "Magnetism: no moments survive from a start with parallel spins.", "Band gap (r²SCAN): 3.97 eV, direct, at Γ."]}, "run_times": {"this_calculation": ["ABINIT, r²SCAN single point, 2 runs (16 atoms): 2.8 min (120 k-points) and 2.9 min (36 k-points, spin-polarised, light settings) on 16 vCPUs (AMD EPYC).", "The learned potential PET-OMat, finite-difference Hessian to precondition DFT's relaxation (16 atoms): 9 s on 4 vCPUs (AMD EPYC).", "ABINIT, r²SCAN relaxation (16 atoms, 36 k-points, 2 steps): 2.8 min on 16 vCPUs (AMD EPYC).", "ABINIT, r²SCAN single point with band energies (16 atoms, 54 k-points, bands at 97 k-points): 3.0 min on 16 vCPUs (AMD EPYC).", "Together these used 3.1 vCPU-hours."]}}